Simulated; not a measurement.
{"formula": "La3CoGa3Sn2", "space_group": "P-62m", "property": "Bader charges", "method": {"name": "r²SCAN, with Bader's analysis of the density", "program": "our DFT code", "known_error": "In our tests on over 100 crystals, our DFT code's and VASP's mean charges of an element differed by 0.01 e in the median, and by about 0.3 e at most, in perchlorates, where our DFT code's match a calculation with all the electrons."}, "notes": ["A Bader charge is not an oxidation state: in a salt it's usually smaller, and in an alloy it also counts how the atoms share the space.", "Our own script averages the atoms' charges, and gives any maximum of the density on a bond between two like atoms of a non-metal or metalloid to those atoms.", "Electrons between the atoms, as in an electride, count as an atom's unless the density has a maximum there.", "The values leave out spin–orbit coupling.", "The remaining notes are on the crystal's structure and ground state.", "r²SCAN puts the magnetic metals Cr, Fe and Co too low in energy beside many of their compounds, so one that has been made can seem unstable, most of all where that element is among its competing phases.", "r²SCAN can give a metal moments that are too large, or that the real one lacks, and can choose the wrong order."], "structure": {"cell": {"a": 7.531, "c": 4.491}, "sites": [["La", "3f", 0.3742, 0, 0], ["Co", "1a", 0, 0, 0], ["Ga", "3g", 0.7893, 0, 0.5], ["Sn", "2d", "1/3", "2/3", 0.5]], "relaxed_in": "r²SCAN", "starting_structure": "a guess, made by putting other elements into a known structure and scaling its cell"}, "values": {"mean_charges_e": {"La": 1.35, "Co": -0.62, "Ga": -0.35, "Sn": -1.18}, "mean_basin_volumes_Å3": {"La": 23.7, "Co": 17.6, "Ga": 21.8, "Sn": 33.2}}, "ground_state": {"method": "r²SCAN", "program": "our DFT code", "energy_above_hull_meV_per_atom": 136, "magnetic_order": "ferromagnetic"}, "run_times": {"this_property": ["Our DFT code, r²SCAN single point with Bader charges (9 atoms, 528 k-points, spin-polarised): 2.7 min on 4 vCPUs (AMD EPYC)."]}}